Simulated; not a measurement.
{"material": "Fe(110) on Ni₂Si(210) (Co₂Si structure)", "family": "metal films on silicides and a germanide", "design": {"metal": "Fe(110)", "substrate": "Ni2Si(210)"}, "interface": "Fe(110) on Ni₂Si(210) (Co₂Si structure)", "metal_structure": "bcc", "model": "A clean film on a clean face, at 0 K. It is strained to a common cell with at least six of its atoms to a layer, and never to a smaller one or a multiple of that, even where the two lattices match, so it usually meets the face at many different sites. The work of adhesion is the work to part them, or twice the metal's surface energy if that is less. The contact angle follows from it by the Young–Dupré equation.", "method": "r²SCAN+rVV10 with PAW at 450 eV, in the DFT code. The learned potential PET-MAD searched for the face's reconstruction and the film's placing, and DFT relaxed the lowest that it found, with the ceramic's lower half held and the film's outer layers rigid. There is no dipole correction. Each material's crystal and surface energy, and an insulator's band edges, were calculated once beforehand, and aren't among this design's timed runs.", "check_against_measurements": {"summary": "No measurement of wetting was found for these crystals, so the values are unchecked. On insulating oxides and halides, the same method's changes were 0.73 J/m² off, against 0.84 for predicting none.", "properties": {}}, "warnings": ["PET-MAD has no spin and distorts iron films, so this placing is little better than random. A defect left in the film can lower the work by about 0.25 J/m².", "The pair was screened for reactions by a potential with no spin, which can miss this metal's."], "work_of_adhesion_J_per_m2": 4.38, "work_to_part_J_per_m2": 4.38, "work_to_part_before_sides_relax_J_per_m2": 4.54, "work_to_part_by_PET_MAD_J_per_m2": 4.59, "given_back_as_sides_relax_J_per_m2": {"film": 0.08, "ceramic": 0.07}, "contact_angle_degrees": 57, "metal_surface_energy_J_per_m2": 2.84, "ceramic_surface_energy_mean_of_both_faces_J_per_m2": 2.19, "first_layer_above_highest_ceramic_atom_angstrom": 1.85, "first_layer_to_nearest_ceramic_atom": {"Fe–Si": {"least_angstrom": 2.3, "mean_angstrom": 2.61, "film_atoms": 11, "film_atoms_near_the_least": 8, "near_means_within_angstrom": 0.35}, "Fe–Ni": {"least_angstrom": 2.28, "mean_angstrom": 2.49, "film_atoms": 11, "film_atoms_near_the_least": 9, "near_means_within_angstrom": 0.35}}, "in_the_top_angstrom_of_a_cell_of_the_bare_face": "4 Si and 8 Ni", "area_angstrom2": 62.0, "film_principal_strains": [0.0471, -0.0651], "angle_as_laid_between_film_shortest_in_plane_bond_and_face_shortest_repeat_degrees": 40.2, "k_mesh": [4, 3, 1], "crystals": ["Ni₂Si is indexed in Pnma, with a = 4.908 Å, b = 3.693 Å, c = 6.997 Å, as DFT relaxed it. It started from the Crystallography Open Database's entry 2310985, which PET-MAD relaxed first."], "structure_relaxed_by_PET_MAD": {"cell_angstrom": [[0.0, 6.997, 0.0], [-8.869, 0.0, 0.0], [0.0, 0.0, 27.329]], "elements": ["Si", "Si", "Ni", "Ni", "Ni", "Ni", "Ni", "Ni", "Ni", "Ni", "Si", "Si", "Si", "Si", "Ni", "Ni", "Ni", "Ni", "Ni", "Ni", "Ni", "Ni", "Si", "Si", "Si", "Si", "Ni", "Ni", "Ni", "Ni", "Ni", "Ni", "Ni", "Ni", "Si", "Si", "Si", "Si", "Ni", "Ni", "Ni", "Ni", "Ni", "Ni", "Ni", "Ni", "Si", "Si", "Si", "Si", "Ni", "Ni", "Ni", "Ni", "Ni", "Ni", "Ni", "Ni", "Si", "Si", "Fe", "Fe", "Fe", "Fe", "Fe", "Fe", "Fe", "Fe", "Fe", "Fe", "Fe", "Fe", "Fe", "Fe", "Fe", "Fe", "Fe", "Fe", "Fe", "Fe", "Fe", "Fe", "Fe", "Fe", "Fe", "Fe", "Fe", "Fe", "Fe", "Fe", "Fe", "Fe", "Fe", "Fe", "Fe", "Fe", "Fe", "Fe", "Fe", "Fe", "Fe", "Fe", "Fe", "Fe"], "positions_angstrom": [[-1.596, 4.337, 5.5], [-6.028, 6.163, 5.505], [-3.772, 5.594, 5.677], [-8.207, 4.902, 5.678], [-5.788, 3.937, 5.796], [-1.353, 6.564, 5.795], [-3.391, 3.1, 6.119], [-7.825, 0.4, 6.119], [-5.504, 1.392, 6.186], [-1.068, 2.112, 6.185], [-3.207, 0.841, 6.126], [-7.64, 2.659, 6.125], [-4.586, 4.32, 7.607], [-0.152, 6.175, 7.606], [-2.364, 4.958, 7.647], [-6.799, 5.538, 7.648], [-0.03, 3.887, 7.784], [-4.464, 6.609, 7.783], [-6.468, 3.054, 8.124], [-2.033, 0.445, 8.124], [-8.604, 1.446, 8.273], [-4.169, 2.053, 8.274], [-6.369, 0.784, 8.234], [-1.935, 2.716, 8.233], [-7.666, 4.295, 9.642], [-3.232, 6.2, 9.642], [-5.446, 4.945, 9.647], [-1.012, 5.55, 9.647], [-3.131, 3.918, 9.795], [-7.565, 6.577, 9.795], [-0.691, 3.086, 10.173], [-5.12, 0.418, 10.162], [-2.82, 1.475, 10.279], [-7.244, 2.022, 10.259], [-0.631, 0.778, 10.267], [-5.047, 2.723, 10.282], [-6.311, 6.227, 11.76], [-1.888, 4.281, 11.771], [-4.104, 5.542, 11.716], [-8.531, 4.96, 11.734], [-6.229, 3.966, 11.832], [-1.786, 6.541, 11.866], [-3.819, 3.13, 12.178], [-8.243, 0.378, 12.106], [-1.531, 2.018, 12.314], [-5.944, 1.501, 12.284], [-3.727, 0.812, 12.271], [-8.189, 2.672, 12.226], [-0.625, 6.08, 13.939], [-5.104, 4.402, 13.937], [-7.223, 5.767, 13.886], [-2.836, 4.915, 13.862], [-0.481, 3.852, 13.878], [-4.846, 6.646, 13.924], [-7.035, 3.248, 14.063], [-2.487, 0.411, 14.133], [-4.554, 2.127, 14.26], [-0.074, 1.301, 14.193], [-2.299, 2.707, 14.388], [-6.631, 1.027, 14.384], [-10.022, 6.757, 16.14], [-11.719, 8.554, 16.224], [-7.71, 7.229, 16.133], [-9.176, 9.43, 16.156], [-10.707, 11.288, 16.087], [-12.405, 6.111, 16.07], [-5.18, 7.845, 16.196], [-6.61, 9.815, 16.266], [-8.342, 4.792, 16.025], [-4.219, 10.701, 16.061], [-5.942, 5.461, 16.013], [-9.734, 5.274, 17.942], [-11.431, 7.096, 17.986], [-7.353, 5.841, 17.943], [-9.016, 7.831, 17.963], [-10.589, 9.763, 17.956], [-3.286, 4.677, 17.944], [-4.957, 6.444, 17.963], [-6.61, 8.301, 17.981], [-8.131, 10.388, 17.953], [-4.211, 9.133, 17.963], [-5.677, 11.084, 17.923], [-10.075, 6.749, 19.811], [-11.687, 8.657, 19.811], [-7.656, 7.385, 19.811], [-9.269, 9.293, 19.811], [-10.881, 11.201, 19.811], [-12.494, 6.113, 19.811], [-5.238, 8.021, 19.811], [-6.85, 9.929, 19.811], [-8.462, 4.841, 19.811], [-4.431, 10.565, 19.811], [-6.044, 5.477, 19.811], [-10.478, 5.477, 21.829], [-12.09, 7.385, 21.829], [-8.059, 6.113, 21.829], [-9.672, 8.021, 21.829], [-11.284, 9.929, 21.829], [-4.028, 4.841, 21.829], [-5.641, 6.749, 21.829], [-7.253, 8.657, 21.829], [-8.866, 10.565, 21.829], [-4.834, 9.293, 21.829], [-6.447, 11.201, 21.829]]}, "structure_relaxed_by_DFT": {"cell_angstrom": [[0.0, 6.997, 0.0], [-8.869, 0.0, 0.0], [0.0, 0.0, 27.329]], "elements": ["Si", "Si", "Ni", "Ni", "Ni", "Ni", "Ni", "Ni", "Ni", "Ni", "Si", "Si", "Si", "Si", "Ni", "Ni", "Ni", "Ni", "Ni", "Ni", "Ni", "Ni", "Si", "Si", "Si", "Si", "Ni", "Ni", "Ni", "Ni", "Ni", "Ni", "Ni", "Ni", "Si", "Si", "Si", "Si", "Ni", "Ni", "Ni", "Ni", "Ni", "Ni", "Ni", "Ni", "Si", "Si", "Si", "Si", "Ni", "Ni", "Ni", "Ni", "Ni", "Ni", "Ni", "Ni", "Si", "Si", "Fe", "Fe", "Fe", "Fe", "Fe", "Fe", "Fe", "Fe", "Fe", "Fe", "Fe", "Fe", "Fe", "Fe", "Fe", "Fe", "Fe", "Fe", "Fe", "Fe", "Fe", "Fe", "Fe", "Fe", "Fe", "Fe", "Fe", "Fe", "Fe", "Fe", "Fe", "Fe", "Fe", "Fe", "Fe", "Fe", "Fe", "Fe", "Fe", "Fe", "Fe", "Fe", "Fe", "Fe"], "positions_angstrom": [[-1.596, 4.337, 5.5], [-6.028, 6.163, 5.505], [-3.772, 5.594, 5.677], [-8.207, 4.902, 5.678], [-5.788, 3.937, 5.796], [-1.353, 6.564, 5.795], [-3.391, 3.1, 6.119], [-7.825, 0.4, 6.119], [-5.504, 1.392, 6.186], [-1.068, 2.112, 6.185], [-3.207, 0.841, 6.126], [-7.64, 2.659, 6.125], [-4.586, 4.32, 7.607], [-0.152, 6.175, 7.606], [-2.364, 4.958, 7.647], [-6.799, 5.538, 7.648], [-0.03, 3.887, 7.784], [-4.464, 6.609, 7.783], [-6.468, 3.054, 8.124], [-2.033, 0.445, 8.124], [-8.604, 1.446, 8.273], [-4.169, 2.053, 8.274], [-6.369, 0.784, 8.234], [-1.935, 2.716, 8.233], [-7.666, 4.295, 9.642], [-3.232, 6.2, 9.642], [-5.446, 4.945, 9.647], [-1.012, 5.55, 9.647], [-3.131, 3.918, 9.795], [-7.565, 6.577, 9.795], [-0.684, 3.078, 10.155], [-5.118, 0.42, 10.142], [-2.804, 1.449, 10.298], [-7.228, 2.054, 10.277], [-0.592, 0.792, 10.292], [-5.0, 2.704, 10.315], [-6.315, 6.2, 11.713], [-1.87, 4.307, 11.712], [-4.088, 5.578, 11.71], [-8.505, 4.931, 11.725], [-6.189, 3.942, 11.831], [-1.773, 6.569, 11.855], [-3.759, 3.142, 12.201], [-8.209, 0.39, 12.118], [-1.459, 2.052, 12.319], [-5.884, 1.45, 12.273], [-3.662, 0.832, 12.34], [-8.102, 2.668, 12.316], [-0.587, 6.114, 13.832], [-4.996, 4.394, 13.842], [-7.2, 5.75, 13.849], [-2.73, 4.965, 13.814], [-0.425, 3.869, 13.911], [-4.81, 6.619, 13.94], [-6.925, 3.286, 14.133], [-2.434, 0.442, 14.21], [-4.563, 2.106, 14.268], [-0.025, 1.306, 14.24], [-2.319, 2.735, 14.355], [-6.629, 0.982, 14.366], [-9.976, 6.667, 16.225], [-11.613, 8.567, 16.334], [-7.61, 7.176, 16.286], [-9.196, 9.256, 16.289], [-10.732, 11.169, 16.212], [-12.37, 6.028, 16.102], [-5.12, 7.828, 16.279], [-6.697, 9.705, 16.325], [-8.31, 4.718, 16.069], [-4.266, 10.497, 16.195], [-5.919, 5.33, 16.074], [-10.395, 5.372, 18.294], [-12.008, 7.259, 18.296], [-7.983, 5.968, 18.286], [-9.585, 7.91, 18.314], [-11.18, 9.844, 18.318], [-3.926, 4.741, 18.267], [-5.56, 6.602, 18.29], [-7.166, 8.516, 18.341], [-8.751, 10.479, 18.295], [-4.737, 9.186, 18.302], [-6.334, 11.099, 18.276], [-9.971, 6.629, 20.368], [-11.583, 8.537, 20.368], [-7.552, 7.265, 20.368], [-9.164, 9.174, 20.368], [-10.777, 11.082, 20.368], [-12.389, 5.993, 20.368], [-5.133, 7.901, 20.368], [-6.746, 9.81, 20.368], [-8.358, 4.721, 20.368], [-4.327, 10.446, 20.368], [-5.94, 5.357, 20.368], [-10.374, 5.357, 22.387], [-11.986, 7.265, 22.387], [-7.955, 5.993, 22.387], [-9.568, 7.901, 22.387], [-11.18, 9.81, 22.387], [-3.924, 4.721, 22.387], [-5.536, 6.629, 22.387], [-7.149, 8.537, 22.387], [-8.761, 10.446, 22.387], [-4.73, 9.174, 22.387], [-6.343, 11.082, 22.387]]}, "run_times": ["search of a film's placings with PET-MAD (104 atoms): 63 s on 16 vCPUs (Intel Xeon).", "r²SCAN+rVV10 relaxation of a slab (104 atoms): 980 s on 60 vCPUs (AMD EPYC).", "r²SCAN+rVV10 relaxation of a slab, 5 runs (44 to 60 atoms): 106 to 908 s each on 16 vCPUs (AMD EPYC)."]}